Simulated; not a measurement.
{"formula": "C26H22CuN4O10", "space_group": "P-1", "property": "magnetic ground state among collinear orders", "method": {"name": "r²SCAN+rVV10", "program": "dft", "known_error": "On insulators without a U in our tests, it told rightly whether a magnet has a net moment or is an antiferromagnet in 124 of 135, missed measured ordered moments by 0.4 μB on average, and gave an order to 9 of 22 that really have none. Its competing phases and elements may have used one too. Put on one zero, their energies agreed within 0.13 meV per atom in nine of ten, but about one magnetic run in fifty ended in another state."}, "notes": ["The moments are spins alone, and a site's is that within a sphere whose radius is about 0.4 of its atom's shortest bond.", "A label such as N1 counts that element's sites, in the structure's order.", "Without a U, the gap in r²SCAN+rVV10 of a compound with moments on an open d shell can be several times too narrow."], "caution": "Some of these results are doubtful; see the notes after them.", "structure": {"cell": {"a": 6.582, "b": 7.53, "c": 12.65, "alpha": 83.82, "beta": 79.23, "gamma": 81.84}, "sites": [["N", "2i", 0.1886, 0.8193, 0.0782], ["N", "2i", 0.3911, 0.3126, 0.5594], ["H", "2i", 0.0457, 0.2443, 0.7959], ["H", "2i", 0.0804, 0.252, 0.1048], ["H", "2i", 0.0794, 0.1677, 0.5089], ["H", "2i", 0.0937, 0.0081, 0.3435], ["H", "2i", 0.1452, 0.3975, 0.9108], ["H", "2i", 0.186, 0.5338, 0.3008], ["H", "2i", 0.2252, 0.4885, 0.0163], ["H", "2i", 0.2929, 0.7184, 0.6057], ["H", "2i", 0.4172, -0.0175, 0.2075], ["H", "2i", 0.4431, 0.8683, 0.9614], ["H", "2i", 0.4326, 0.5186, 0.7784], ["Cu", "1a", 0, 0, 0], ["C", "2i", 0.1182, 0.7267, 0.1716], ["C", "2i", 0.2293, 0.8651, 0.7958], ["C", "2i", 0.219, 0.1531, 0.4482], ["C", "2i", 0.2284, 0.0651, 0.3563], ["C", "2i", 0.2492, 0.6028, 0.2248], ["C", "2i", 0.2454, 0.3676, 0.9723], ["C", "2i", 0.3914, 0.7893, 0.0354], ["C", "2i", 0.3954, 0.2246, 0.4614], ["C", "2i", 0.418, 0.8696, 0.708], ["C", "2i", 0.4097, 0.0513, 0.2792], ["C", "2i", 0.4245, 0.7826, 0.6155], ["C", "2i", 0.4592, 0.5728, 0.1805], ["C", "2i", 0.4681, 0.3345, 0.9173], ["O", "2i", 0.116, 0.7452, 0.7966], ["O", "2i", 0.1936, 0.2174, 0.0438], ["O", "2i", 0.2053, 0.9836, 0.8631], ["O", "2i", 0.2233, 0.3419, 0.62], ["O", "2i", 0.4444, 0.6474, 0.4237]], "relaxed_in": "r²SCAN+rVV10", "starting_structure": "a measured one from the Crystallography Open Database"}, "values": {"magnetic_order": "ferromagnetic", "kind_of_order_is_decided_in_this_method": false, "net_moment_μB_per_formula_unit": 1.0, "magnetisation_T": 0.019, "site_moments_μB": {"N1": 0.05, "Cu": 0.68, "O3": 0.05}}, "ground_state": {"method": "r²SCAN+rVV10", "program": "dft", "energy_above_hull_meV_per_atom": 327}, "notes_on_the_results": {"notes": ["The lowest orders that were compared lie within 1 meV per magnetic atom of each other, so in this method the crystal would order only below about 10 K, if at all, unless other pairs of spins couple more strongly.", "The magnetic order is undecided, since the lowest states are too close to rank with confidence. One of them has opposed spins and no net moment, and the values are for another.", "This is the lowest state found from nine collinear starts. With the full k-points, and relaxed only where that promised a gain, the best other state, in which the share of Cu–Cu pairs that are opposed is none at 6.58 Å, none at 7.53 Å and all at 12.65 Å, lies within 0.1 meV per Cu of it."]}}